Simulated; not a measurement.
{"material": "amorphous C₅₇H₂₅Si₁₈ at 2.700 g/cm³", "nominal_atomic_percent": {"C": 57.0, "H": 25.0, "Si": 18.0}, "how_its_cells_were_made": "Learned potentials (NEPs) cooled 6 melts of about 120 atoms (starting temperature 4000 K) at 8.8 K/ps, at the stated density. Of several coolings of each, the amorphous one of lowest energy was annealed by the learned potential PET-MAD. The amorphous ones were 5 from NEP89 and 1 from the NEP fitted to PBEsol. VASP, in r²SCAN+rVV10 without spin, then relaxed each glass's atoms at 0 K. Springs hindered gas molecules from forming while it was hot. The density is an input. So fast a quench leaves far more dangling bonds than a real film has, and the composition may really crystallise or unmix.", "cell": "Number 4 of 6. One cell's values scatter about the glass's.", "atoms_in_the_cell": {"C": 69, "H": 30, "Si": 22}, "structure": {"method": "A learned potential's quench, last relaxed in r²SCAN+rVV10 by our DFT code.", "cubic_cell_side_angstrom": 9.684, "positions_angstrom": {"C": [[9.64, 9.57, 8.29], [4.46, 5.15, 8.89], [8.26, 0.57, 2.0], [6.9, 4.05, 5.14], [4.65, 3.9, 5.51], [6.4, 8.75, 9.13], [5.12, 8.83, 8.5], [7.15, 6.84, 5.76], [8.28, 9.04, 6.17], [0.23, 7.16, 7.56], [0.12, 4.16, 8.39], [2.22, 8.55, 7.91], [3.24, 5.81, 4.98], [6.94, 7.6, 9.66], [4.41, 7.55, 8.47], [0.86, 8.44, 7.87], [5.02, 3.47, 4.06], [0.92, 8.29, 3.08], [7.31, 0.18, 9.25], [7.95, 6.28, 4.82], [5.43, 2.84, 8.51], [5.9, 4.67, 5.8], [0.34, 4.65, 0.09], [6.27, 2.95, 1.74], [6.15, 5.96, 6.47], [7.24, 5.65, 2.34], [8.67, 0.36, 7.17], [4.97, 3.93, 9.5], [9.21, 3.7, 0.87], [5.95, 4.11, 0.89], [6.12, 9.49, 3.51], [5.99, 1.14, 6.46], [9.55, 8.1, 4.16], [9.03, 6.71, 8.76], [2.64, 3.79, 8.41], [6.43, 2.94, 4.22], [8.38, 7.73, 0.01], [6.94, 3.0, 8.33], [0.61, 4.8, 7.13], [9.08, 7.14, 1.26], [8.56, 0.98, 4.62], [8.01, 4.83, 4.61], [6.2, 6.44, 0.17], [1.98, 6.47, 4.62], [9.32, 9.61, 1.17], [8.75, 6.92, 3.76], [0.87, 1.05, 8.74], [3.34, 4.53, 5.32], [2.51, 6.17, 7.78], [1.37, 3.65, 7.74], [7.94, 4.51, 3.09], [7.15, 8.22, 6.21], [0.14, 6.15, 0.24], [2.79, 6.81, 2.33], [1.21, 6.08, 7.37], [5.02, 6.39, 9.08], [6.97, 9.67, 2.33], [3.16, 7.65, 1.21], [3.11, 7.44, 7.96], [1.91, 7.14, 3.28], [3.45, 5.51, 2.23], [0.32, 8.3, 1.66], [5.64, 8.03, 3.49], [6.54, 5.34, 1.05], [8.09, 6.89, 2.38], [7.22, 3.15, 2.94], [8.7, 9.22, 9.51], [3.24, 5.02, 8.24], [9.16, 9.29, 4.98]], "H": [[8.29, 5.99, 8.4], [9.25, 7.25, 6.7], [6.51, 5.79, 7.49], [6.31, 7.34, 3.97], [6.39, 5.87, 3.01], [1.38, 4.46, 0.35], [1.14, 6.56, 0.18], [0.47, 9.55, 5.39], [8.17, 3.96, 0.77], [5.16, 4.46, 3.62], [4.12, 6.45, 5.01], [1.16, 5.75, 4.77], [7.18, 3.8, 7.63], [1.14, 8.21, 0.97], [3.2, 5.14, 1.23], [3.1, 4.78, 2.94], [4.22, 7.45, 1.06], [5.22, 6.52, 6.6], [0.42, 7.66, 4.98], [9.55, 6.2, 3.6], [7.41, 3.2, 9.27], [7.45, 7.77, 2.28], [1.04, 5.01, 2.66], [1.86, 7.24, 5.38], [4.53, 5.59, 2.25], [5.52, 7.75, 2.45], [8.95, 3.52, 8.27], [2.71, 7.28, 0.3], [9.34, 2.7, 0.47], [4.66, 7.88, 3.96]], "Si": [[1.99, 3.29, 4.91], [3.49, 9.16, 5.23], [1.14, 1.98, 7.22], [3.15, 9.49, 1.29], [9.53, 4.1, 5.56], [1.91, 2.3, 2.81], [9.01, 1.92, 6.06], [4.58, 1.02, 9.42], [2.93, 1.45, 6.04], [5.52, 9.07, 6.67], [4.33, 2.59, 2.55], [2.66, 0.55, 8.39], [4.75, 2.5, 6.82], [1.18, 1.09, 0.87], [7.24, 1.29, 7.78], [6.68, 1.11, 4.78], [1.99, 0.08, 3.55], [3.3, 2.94, 0.25], [9.66, 3.99, 2.61], [6.55, 1.18, 1.01], [8.72, 1.92, 3.09], [4.35, 0.47, 3.21]]}}, "density": {"method": "It's an input.", "g_per_cm3": 2.7}, "pressure": {"method": "The static pressure at that density, in r²SCAN+rVV10 by our DFT code.", "known_error": "It was within 1.5 GPa of VASP's in 19 films. It depends on the quench, and isn't a prediction of a deposited film's stress.", "caution": "Some of these results are doubtful; see the notes after them.", "gpa": 17.2, "notes_on_the_results": {"caution": ["At this density the quenched network is strongly compressed, so the values below aren't those of a film that is free of stress."]}}, "thermal_conductivity": {"method": "Calculated by the harmonic theory of Allen and Feldman, in r²SCAN+rVV10 without spin, by our plane-wave PAW DFT code. That relaxed the cell's atoms again at its volume, to 0.003 eV/Å, and found its force constants by perturbation theory, at 500 eV and the k-point (¼, ¼, ¼). They were interpolated to 4×4×4 wavevectors. The long-ranged forces of the Born charges are left out in this cell, where the filled and empty levels at that k-point, which may be a defect's, lie within 0.5 eV, and the levels there are smeared by 0.05 eV. A mode's diffusivity sums its couplings to the others by the heat flux, and we gave that sum's delta function a Gaussian's standard deviation of 2.3 meV, which is four spacings of the lower half of the modes. The modes have Bose–Einstein statistics, and the structure is frozen at every temperature. Anharmonicity, the long free paths of sound waves, any electrons' heat and a film's interfaces are left out.", "known_error": "It failed its check, and can read far too low. For 17 films of silicon nitride, silicon and carbon at room temperature, it gave a median 0.7 of the measured value, and 0.4 to 1.0 for eight in ten. It told them apart no better than one constant does. Hydrogenated silicon came out at a third of the measured value, and a bulk diamond-like carbon at under a tenth. Three carbon films read 0.8 to 1.5 at room temperature, and 0.4 to 0.9 at 100 K.", "cautions": ["Some of these results are doubtful; see the notes after them."], "at_300_k_w_per_m_k": 1.05, "along_x_y_and_z_at_300_k_w_per_m_k": [1.17, 1.08, 0.906], "by_temperature_w_per_m_k": {"100 K": 0.39, "150 K": 0.622, "200 K": 0.804, "250 K": 0.943, "300 K": 1.05, "400 K": 1.2, "500 K": 1.29, "600 K": 1.35}, "notes_on_the_results": {"cautions": ["In this cell, halving or doubling the Gaussian changes the value at 100 K by 13%."]}}, "run_times": ["r²SCAN+rVV10 relaxation, perturbation theory and Allen–Feldman sums in our DFT code (121 atoms): 443 s on 16 vCPUs (AMD EPYC)."]}